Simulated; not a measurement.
{"formula": "LaMg3Sb3", "space_group": "R-3", "property": "dielectric response", "method": {"name": "r²SCAN perturbation theory for the field, and r²SCAN+rVV10 finite displacements for the vibrations, at 0 K", "program": "dft", "known_error": "In our tests against measurements, in r²SCAN, electronic permittivities of main-group and closed-shell compounds were typically 4% too high (65 crystals), and static ones under 20 were 4% off (85, mostly measured at room temperature)."}, "notes": ["In our tests on crystals that have gaps under 1.5 eV and no Pb or Bi, the electronic permittivity was up to 40% off.", "The indices and the reflectance, at normal incidence, hold well below the gap and above the vibrations, and the polarisability is by Clausius and Mossotti's relation. A single permittivity is a mean over directions, and the single index and the reflectance follow from the mean electronic permittivity. The principal indices are listed lowest first, and the birefringence is their spread.", "Tensors have x along a and y in the plane of a and b, and a Born tensor is that of the atom at its site's listed position, with a row for each direction of the field.", "The listed frequencies are harmonic, at Γ and transverse, with each degenerate set given once. Stability away from Γ wasn't calculated.", "The values leave out spin–orbit coupling.", "The remaining notes are on the crystal's structure and ground state.", "Without spin–orbit coupling, a narrow gap in r²SCAN+rVV10 of a compound of Sb, Te, Hg or Tl can be too wide as well as too narrow.", "With spin–orbit coupling a gap in r²SCAN+rVV10 is usually too narrow, so it needn't be nearer the real one than the gap without."], "structure": {"cell": {"a": 8.122, "c": 22.649}, "sites": [["La", "6c", 0, 0, 0.1662], ["Mg", "18f", 0.0041, 0.3263, 0.6221], ["Sb", "18f", 0.0027, 0.3416, 0.4174]], "relaxed_in": "r²SCAN+rVV10", "starting_structure": "a calculated one from the Alexandria database"}, "values": {"static_permittivity": 17.8, "electronic_permittivity": 10.5, "ionic_permittivity": 7.31, "refractive_index": 3.25, "principal_refractive_indices": [3.183, 3.183, 3.367], "birefringence": 0.184, "reflectance_below_the_gap": 0.28, "electronic_polarisability_Å3_per_formula_unit": 39.2, "static_permittivity_tensor": [[16.1, 0, 0], [0, 16.1, 0], [0, 0, 21.3]], "electronic_permittivity_tensor": [[10.1, 0, 0], [0, 10.1, 0], [0, 0, 11.3]], "born_charges_e": [{"site": "La", "mean": 4.2, "tensor": [[3.97, 0.01, 0], [-0.01, 3.97, 0], [0, 0, 4.67]]}, {"site": "Mg", "mean": 1.84, "tensor": [[2.02, 0.36, 0.27], [0.36, 1.56, 0.03], [0.02, 0.09, 1.94]]}, {"site": "Sb", "mean": -3.24, "tensor": [[-3.47, -0.44, 0.39], [-0.44, -2.74, -0.69], [0.51, -0.8, -3.5]]}], "infrared_active_frequencies_cm-1": [78, 80, 106, 110, 121, 125, 196, 212, 224, 233, 244, 251], "permittivity_that_each_adds": [0.68, 0.18, 0.98, 0.65, 1.77, 0.43, 0.08, 0.2, 1.52, 0.49, 0.03, 0.3], "other_optical_frequencies_cm-1": [63, 67, 79, 81, 98, 120, 129, 136, 186, 209, 217, 239, 244, 265], "highest_polar_longitudinal_frequency_cm-1": 266}, "ground_state": {"method": "r²SCAN+rVV10", "program": "dft", "energy_above_hull_meV_per_atom": 0, "magnetic_order": "none"}, "notes_on_the_results": {"notes": ["Of the 7.31 that the ions add to the mean permittivity, 1.77 comes from the vibration at 121 cm⁻¹ (kinetic energy 50% Sb and 44% La), 1.52 from that at 224 cm⁻¹ (83% Mg and 17% Sb) and 0.98 from that at 106 cm⁻¹ (57% Sb and 36% La). The lowest vibration that adds 0.1 or more is at 78 cm⁻¹ (69% Sb and 25% La), and adds 0.68. The polar vibrations' mean frequency, weighted by what each adds and taken over inverse squares, is 123 cm⁻¹.", "The lowest optical vibration's kinetic energy is 83% Sb, and the highest one's 94% Mg.", "The structure's symmetry forbids piezoelectricity."]}, "run_times": {"this_property": ["r²SCAN+rVV10 finite-difference Γ-point phonons with their ground state (14 atoms, 50 k-points): 2.5 min on 16 vCPUs (Intel Xeon).", "r²SCAN DFPT permittivity and Born charges with their ground state (14 atoms, 50 k-points, 5×5×5 k-mesh for the density and further k-points of its own for the field's response): 1.7 min on 16 vCPUs (AMD EPYC).", "Together these used 67 vCPU-minutes."]}}